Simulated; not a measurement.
{"formula": "La2Fe2Ga2C", "space_group": "C2/m", "property": "plasma frequency and Fermi velocity", "method": {"name": "r²SCAN", "program": "The DFT code and BoltzTraP2 26.3.1", "known_error": "In our tests on 28 metals, its plasma frequencies missed the measured ones by 13% in the median and were mostly too high, most of all in the magnets Fe and FeSn, at 1.7 and 2.6 times the measured."}, "notes": ["BoltzTraP2 interpolated the bands from 3449 irreducible k-points. The sums over the Fermi surface are at 300 K, without spin–orbit coupling. The plasma frequency is Drude's, unscreened. All electrons are taken to have one mean free path λ, which isn't calculated. Correlations that make electrons heavier are left out.", "These are the figures of the magnetic order that is given, and can change much with that order.", "The remaining notes are on the crystal's structure and ground state.", "r²SCAN puts the magnetic metals Cr, Fe and Co too low in energy beside many of their compounds, so one that has been made can seem unstable, most of all where that element is among its competing phases.", "r²SCAN can give a metal moments that are too large, or that the real one lacks, and can choose the wrong order."], "caution": "Some of these results are doubtful; see the notes after them.", "structure": {"cell": {"a": 11.393, "b": 4.235, "c": 7.35, "beta": 130.42}, "sites": [["La", "4i", 0.4415, 0, 0.7093], ["Fe", "4i", 0.1922, 0, 0.093], ["Ga", "4i", 0.1665, 0, 0.7302], ["C", "2a", 0, 0, 0]], "relaxed_in": "r²SCAN", "starting_structure": "a calculated one from the Alexandria database"}, "values": {"plasma_frequency_eV": 0.67, "rms_fermi_velocity_1e5_m_per_s": 1.26, "resistivity_times_mean_free_path_1e-16_ohm_m2": 156, "lowest_plasma_frequency_eV": 0.46, "highest_plasma_frequency_eV": 0.76, "resistivity_times_mean_free_path_along_best_axis_1e-16_ohm_m2": 120, "resistivity_times_mean_free_path_along_worst_axis_1e-16_ohm_m2": 316}, "ground_state": {"method": "r²SCAN", "program": "dft", "energy_above_hull_meV_per_atom": 81, "magnetic_order": "antiferromagnetic"}, "notes_on_the_results": {"notes": ["The plasma frequency is 0.76 eV along b, 0.74 at 13° from the normal to the bc plane and 0.46 at 13° from c, with a root mean square of 0.67. On their own k-mesh, these sums have 0.21 states per eV and atom at the Fermi level.", "The resistivity times λ is 120 × 10⁻¹⁶ Ω m² along b, 130 at 8° from the normal to the bc plane and 316 at 8° from c, with a harmonic mean of 156.", "In this method it has few carriers, whose number rests on a slight overlap of the bands, so these figures are only rough."]}, "run_times": {"this_property": ["r²SCAN single point with band energies, 9 runs (7 atoms, 672 k-points, spin-polarised): from 37 s (bands at 320 k-points) to 78 s (bands at 164 k-points) on 16 vCPUs, summing to 8.3 min.", "BoltzTraP2, band interpolation and Boltzmann transport, 3 runs (7 atoms, 8 bands): from 3 s (409 irreducible k-points) to 9 s (1,150 irreducible k-points) on 4 vCPUs (AMD EPYC), summing to 16 s.", "BoltzTraP2, band interpolation and Boltzmann transport (7 atoms, 8 bands, 3,449 irreducible k-points): 27 s on 32 vCPUs (AMD EPYC).", "Together these used 2.5 vCPU-hours."]}}